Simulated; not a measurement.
{"property": "how strain changes a hop's barrier", "host": "rutile GeO2", "formula": "GeO2", "defect": "S on a site of O paired with a vacancy of O", "symbol": "S_O–v_O", "method": "Plane-wave PAW DFT, in a supercell of 144 sites with one k-point away from Γ, Gaussian smearing of 0.01 eV and no symmetry, at 0 K and without vibrations, dispersion or spin–orbit coupling. The starts are the lowest form and the highest saddle of the lowest path for long-range travel that a search with elastic bands had found in r²SCAN, without strain and with an older build. That path keeps the vacancy within 4.3 Å of the guest. r²SCAN relaxed the atoms to 0.005 eV/Å without strain, and to 0.01 at each strain of the series. The saddle, to twice those forces, came from a minimum-mode search that tested its curvature and order once but not its ends, and was mostly followed by relaxations across that mode and our own Newton steps along it. HSE06 and PBEsol each moved the atoms again, without strain. Each method has its own lattice and elastic constants, and its cutoff's middle is 570 eV in r²SCAN, 510 eV in HSE06 and 510 eV in PBEsol. Each relaxed cell was searched for lower electronic states. A strained one starts from the unstrained structure and magnetic order, so another form may come lower under strain. Dipoles come from the stress less the perfect supercell's, averaged over the defect's own symmetry.", "known_error": "This kind missed its check against measurements. The main methods missed five measured migration volumes, all small, by 93% of their mean size on average. Only one was in a host with a gap, germanium, where r²SCAN has the right sign but over twice the size. No saddle's anisotropy was checked. A migration volume can depend on the supercell's size, mostly in oxides and Ge. In r²SCAN a larger supercell changed 13 of 77 migration volumes by over 10% and 0.5 Å³, with a median of 19% among those. Ten of them were among the 32 in oxides, and two among the five in Ge.", "definitions": "Strain and stress are positive in tension. The conventional cell's a lies along x and its b in the plane of x and y, and tensors are listed as xx, yy, zz, yz, xz and xy. The elastic dipole is minus the formation energy's slope in the strain, with the atoms' chemical potentials fixed. The relaxation volume is that energy's slope in the pressure, where 1 Å³ is 6.24 meV/GPa. It's the crystal's change of volume at a fixed number of sites. An atom's listed neighbours are only its nearest, and may leave out bonds that are over about a tenth longer. So these volumes and the series leave out the new site that a vacancy's atom may take elsewhere, which its formation volume and enthalpy would include. The barrier is the saddle's energy over the lowest form's, which needn't lie beside it, and leaves out the defect's formation. The migration dipole is the saddle's less the mean over the lowest form's orientations, and a positive migration volume means that pressure raises the barrier. Under biaxial strain the crystal is a film on the named plane with a free face, and under uniaxial stress a bar along the named direction with free sides, both by linear elasticity. Slopes are for the printed orientation under each equivalent plane or direction. The series takes at each sign the one that lowers the energy most, as if the defect could turn, and does so for the form and the saddle separately, so it gives the easiest copy of this hop, which needn't be enough for long-range travel. The barrier's slopes hold only while a strain splits the lowest form's orientations by less than kT.", "notes": ["Another saddle on the path lay within 0.15 eV of this one, and could become the highest under strain.", "This charge needn't be the stable one at a given Fermi level.", "The series changes the barrier by more than the margin at which the search met another form. No such rival was strained, so at the larger strains this needn't be the barrier to travel."], "host_crystal": {"space_group": "P4_2/mnm", "a_b_c_Å": {"r²SCAN": [4.412, 4.412, 2.87], "HSE06": [4.408, 4.408, 2.861], "PBEsol": [4.428, 4.428, 2.884]}, "volume_per_atom_Å3": {"r²SCAN": 9.31, "HSE06": 9.27, "PBEsol": 9.42}, "bulk_modulus_GPa": {"r²SCAN": 241, "HSE06": 244, "PBEsol": 220}, "elastic_constants_in_r²SCAN_GPa": {"C11": 324, "C12": 181, "C13": 177, "C33": 581, "C44": 157, "C66": 259}, "band_gap_eV": {"r²SCAN": 2.5, "HSE06": 3.85, "PBEsol": 1.58}, "gap_under_pressure_meV_per_GPa": {"r²SCAN": 51.4, "HSE06": 52.8, "PBEsol": 51.4}}, "lowest_form": {"charge": 0, "net_spin_μB": 0, "structure_in_r²SCAN": {"point_group_within_0.1_Å": "mm2", "in_words": "One S has 2 Ge at 2.13 Å and 1 Ge at 2.34 Å, and lies 0.24 Å from a site of O, which in the perfect crystal has 3 neighbours at a mean 1.89 Å. A site of O, which in the perfect crystal has 3 neighbours at a mean 1.89 Å, is empty, with 1 Ge at 1.24 Å and 2 Ge at 1.95 Å from its middle. The host's other largest moves are Ge by 0.67 Å.", "nearest_atoms_Å": ["S 1.27 1.27 0.00", "Ge -0.39 -0.39 0.00", "Ge -2.15 -2.15 1.50", "Ge -2.15 -2.15 -1.50", "Ge 2.34 2.34 -1.50", "Ge 2.34 2.34 1.50"]}, "Bader_charges_and_volumes_in_r²SCAN": "S -0.86 e and 17.3 Å³; the perfect host's Ge +2.61 e and 5.9 Å³; the perfect host's O -1.31 e and 11.0 Å³", "elastic_dipole_eV": {"r²SCAN": [12.4, 12.4, 20.0, 0.0, 0.0, 5.2], "HSE06": [12.1, 12.1, 19.9, 0.0, 0.0, 5.7], "PBEsol": [11.2, 11.2, 18.3, 0.0, 0.0, 4.9]}, "relaxation_volume_Å3": {"r²SCAN": 9.0, "HSE06": 8.7, "PBEsol": 8.9}}, "saddle": {"charge": 0, "net_spin_μB": 0, "structure_in_r²SCAN": {"point_group_within_0.1_Å": "1", "in_words": "One S has 3 Ge at 2.12 to 2.21 Å, and lies 0.48 Å from a site of O, which in the perfect crystal has 3 neighbours at a mean 1.89 Å. One O lies between the sites, with 1 Ge at 1.75 Å and 1 Ge at 2.08 Å. A site of O, which in the perfect crystal has 3 neighbours at a mean 1.89 Å, is empty, with 3 Ge at 1.90 to 2.06 Å from its middle. A site of O, which in the perfect crystal has 3 neighbours at a mean 1.89 Å, is empty, with 1 Ge at 1.84 Å and 2 Ge at 2.03 to 2.16 Å from its middle. The host's other largest moves are Ge by 0.41 Å.", "nearest_atoms_Å": ["O 0.08 -0.36 -0.63", "S -0.32 1.46 1.59", "Ge 0.37 -1.81 0.30", "Ge -1.71 0.53 -1.23", "Ge 0.31 -1.66 -2.62", "Ge 2.67 0.67 -1.20", "Ge -2.24 0.57 1.76", "Ge 0.42 2.89 0.13", "Ge 0.42 2.81 3.18"]}, "Bader_charges_and_volumes_in_r²SCAN": "S -0.81 e and 17.0 Å³; O -1.22 e and 12.0 Å³", "elastic_dipole_eV": {"r²SCAN": [34.9, 33.2, 45.7, -2.1, -1.1, 7.6], "HSE06": [34.1, 32.3, 41.8, -2.1, -2.0, 6.5], "PBEsol": [33.4, 31.8, 47.8, -1.7, 0.2, 7.9]}, "relaxation_volume_Å3": {"r²SCAN": 23.9, "HSE06": 22.6, "PBEsol": 25.3}}, "hop": {"largest_moves_between_its_ends": "O by (-2.3, 0.4, 1.4) Å", "barrier_eV": {"r²SCAN": 3.61, "HSE06": 3.92, "PBEsol": 2.71}, "migration_dipole_eV": {"r²SCAN": [22.5, 20.8, 25.7, -2.1, -1.1, 7.6], "HSE06": [22.0, 20.2, 21.9, -2.1, -2.0, 6.5], "PBEsol": [22.2, 20.6, 29.5, -1.7, 0.2, 7.9]}, "migration_volume_Å3": {"r²SCAN": 14.8, "HSE06": 13.9, "PBEsol": 16.4}, "slopes_of_the_barrier": {"meV_per_%_of_biaxial_strain": {"(0 0 1)": {"r²SCAN": -276, "HSE06": -289, "PBEsol": -244}}, "meV_per_%_of_strain_under_uniaxial_stress": {"[1 0 0]": {"r²SCAN": -86, "HSE06": -93, "PBEsol": -73}, "[0 1 0]": {"r²SCAN": -61, "HSE06": -66, "PBEsol": -49}}}, "classical_rates_with_an_assumed_prefactor_of_1e13_per_s": {"at_400_°C": {"log10_of_hops_per_s": {"r²SCAN": -14.0, "HSE06": -16.3, "PBEsol": -7.3}, "factor_at_1_GPa_of_pressure": {"r²SCAN": 0.2, "HSE06": 0.22, "PBEsol": 0.17}, "range_of_the_methods_in_decades": 9.1}}}, "agreement_of_the_methods": "Each of the defect's volumes and slopes has 3 methods. Of the 6 that aren't close to zero, they agree on every sign, and their range is a median 15% of the largest size.", "series_in_r²SCAN": {"hydrostatic_pressure": {"volume_change_%": [-1.5, 0.0, 1.5], "pressure_GPa": [3.79, 0.0, -3.44], "lowest_form": {"change_in_formation_energy_meV": [201, 0, -206], "mean_distance_from_S_to_its_3_nearest_Ge_Å": [2.191, 2.2, 2.21], "mean_distance_from_an_empty_site_of_O_to_its_neighbours_Å": [1.699, 1.714, 1.728]}, "saddle": {"change_in_formation_energy_meV": [526, 0, -546], "mean_distance_from_S_to_its_3_nearest_Ge_Å": [2.157, 2.168, 2.178], "mean_distance_from_an_empty_site_of_O_to_its_neighbours_less_any_that_has_left_its_site_Å": [1.968, 1.996, 2.022]}, "barrier_eV": [3.936, 3.611, 3.271]}, "biaxial_strain_on_(0 0 1)": {"strain_%": [-2.0, -1.0, 0.0, 1.0, 2.0], "stress_GPa": [-8.91, -4.21, 0.0, 3.72, 6.98], "volume_change_per_unit_strain": 1.39, "lowest_form": {"change_in_formation_energy_meV": [230, 120, 0, -129, -268], "mean_distance_from_S_to_its_3_nearest_Ge_Å": [2.179, 2.189, 2.2, 2.213, 2.227], "mean_distance_from_an_empty_site_of_O_to_its_neighbours_Å": [1.707, 1.711, 1.714, 1.716, 1.716]}, "saddle": {"change_in_formation_energy_meV": [748, 392, 0, -402, -801], "mean_distance_from_S_to_its_3_nearest_Ge_Å": [2.155, 2.161, 2.168, 2.176, 2.184], "mean_distance_from_an_empty_site_of_O_to_its_neighbours_less_any_that_has_left_its_site_Å": [1.952, 1.975, 1.996, 2.012, 2.025]}, "barrier_eV": [4.128, 3.883, 3.611, 3.338, 3.078]}, "uniaxial_stress_along_[1 0 0]_unless_another_is_named": {"strain_%": [-1.0, 0.0, 1.0], "stress_GPa": [-2.09, 0.0, 2.06], "volume_change_per_unit_strain": 0.37, "lowest_form": {"change_in_formation_energy_meV": [30, 0, -36], "mean_distance_from_S_to_its_3_nearest_Ge_Å": [2.198, 2.2, 2.204], "mean_distance_from_an_empty_site_of_O_to_its_neighbours_Å": [1.714, 1.714, 1.715]}, "saddle": {"direction": ["[0 1 0]", null, "[1 0 0]"], "change_in_formation_energy_meV": [93, 0, -121], "mean_distance_from_S_to_its_3_nearest_Ge_Å": [2.167, 2.168, 2.171], "mean_distance_from_an_empty_site_of_O_to_its_neighbours_less_any_that_has_left_its_site_Å": [1.992, 1.996, 2.002]}, "barrier_eV": [3.674, 3.611, 3.526]}}, "run_times": ["r²SCAN relaxation and search for lower states of the perfect supercell, in the DFT code (144 atoms): 155 s on 8 vCPUs (Intel Xeon).", "r²SCAN relaxation and search for lower states, in the DFT code (143 atoms): 152 s on 8 vCPUs (AMD EPYC 9755).", "r²SCAN relaxations and searches for lower states under strain of the perfect supercell, in the DFT code, 4 runs (144 atoms): 183 to 333 s each on 8 vCPUs (AMD EPYC).", "r²SCAN relaxations and searches for lower states under strain, in the DFT code (143 atoms): 1,089 s on 8 vCPUs (AMD EPYC 9755).", "r²SCAN saddle search and search for lower states, in the DFT code (143 atoms): 1,434 s on 8 vCPUs (AMD EPYC 9755).", "r²SCAN saddle searches and searches for lower states under strain, in the DFT code (143 atoms): 3,215 s on 8 vCPUs (AMD EPYC 9755).", "HSE06 relaxation and search for lower states of the perfect supercell, in the DFT code (144 atoms): 21 s on one H200.", "HSE06 relaxation and search for lower states, in the DFT code (143 atoms): 27 s on one H100.", "HSE06 saddle search and search for lower states, in the DFT code (143 atoms): 87 s on one H100.", "PBEsol relaxation and search for lower states of the perfect supercell, in the DFT code (144 atoms): 51 s on 8 vCPUs (AMD EPYC).", "PBEsol relaxation and search for lower states, in the DFT code (143 atoms): 105 s on 8 vCPUs (AMD EPYC 9755).", "PBEsol saddle search and search for lower states, in the DFT code (143 atoms): 417 s on 8 vCPUs (AMD EPYC 9755)."]}